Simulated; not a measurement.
{"formula": "Y2Ni3Al", "space_group": "P6_3/mmc", "property": "optical response and colour of a metal", "method": {"name": "r²SCAN", "program": "dft", "known_error": "In our tests on 21 metals, its reflectance near 633 nm missed the measured one by 4 percentage points in the median, but by 19 to 28 in copper, TiN and AuAl₂, and in an earlier test by 38 in VN."}, "notes": ["The spectrum is that of independent particles, without local fields or spin–orbit coupling. The free electrons' damping isn't calculated, but taken as 0.1 eV. The transitions between bands are smeared by 0.1 eV, and their lifetimes, which would smooth peaks and dips, are left out.", "A reflectance is a flat surface's at normal incidence, and the colour is that of its mirror reflection in daylight. They and ε are means over polarisations. The film is free-standing and has that mean ε, and the sunlight is AM1.5G. The sphere is far smaller than the wavelength, and a value for a range is a mean over photon energy. The dip is the lowest clear local minimum from 390 to 750 nm, and its place is only rough.", "The lowest plasmon is taken as the first energy at which ε₁ rises through zero with an ε₂ under 2, or under 5 if that zero is sharp. The strongest peak of energy loss can lie far higher. Over 8 eV ε₁ often grazes zero, so the plasmon can be many eV wide, and another zero could have counted. Its energy hasn't been tested against measurement."], "values": {"unscreened_plasma_energy_of_free_electrons_eV": 3.56, "least_unscreened_plasma_energy_over_polarisations_eV": 2.93, "polarisation_of_plasmon_and_onset": "along c", "lowest_plasmon_eV": 14.31, "interband_onset_eV": null, "reflectance_percent": {"450 nm": 55, "550 nm": 59, "633 nm": 63, "650 nm": 62}, "permittivity_at_633_nm": {"ε1": -6.3, "ε2": 27}, "dip_in_reflectance": {"wavelength_nm": 720, "reflectance_percent": 59}, "interband_ε2": {"0.5 eV": 45, "0.75 eV": 39, "1 eV": 41, "1.25 eV": 31, "1.5 eV": 28, "2 eV": 25, "3 eV": 12, "5 eV": 6.0}, "plasmonic_quality_−ε1/ε2_at_633_nm": 0.24, "colour_CIELAB": {"L*": 82, "a*": 2, "b*": 4, "C*": 4}, "sunlight_absorbed_by_an_opaque_piece_percent": 39, "daylight_through_a_10_nm_film_percent": 23, "width_of_hyperbolic_range_eV": 0.0, "absorption_of_a_small_sphere_in_water_um2_per_um3": {"400 to 700 nm": 16, "700 to 1350 nm": 4.7}, "mean_interband_ε2_from_800_to_2500_nm": 36}, "structure": {"cell": {"a": 5.278, "c": 8.047}, "sites": [["Y", "4f", "1/3", "2/3", 0.0598], ["Ni", "6h", 0.8324, 0.6648, 0.25], ["Al", "2a", 0, 0, 0]], "relaxed_in": "r²SCAN", "starting_structure": "a calculated one from the Alexandria database"}, "ground_state": {"method": "r²SCAN", "program": "dft", "energy_above_hull_meV_per_atom": 42, "magnetic_order": "none"}, "notes_on_the_results": {"notes": ["The free electrons' plasma energy is 3.56 eV (2.9 across c and 4.6 along c). The plasmon is given for light polarised along c, where the crystal conducts best. That polarisation's ε₁ first rises through zero at 1.67 eV, but with an ε₂ of 20 that is too damped to count as a plasmon. The lowest zero that is sharp, or has little loss, is the plasmon at 14.31 eV.", "For light polarised along c, the ε₂ of the transitions between bands is already over 1 at 0.3 eV, the lowest energy that is looked at, so no onset is given. A clear window, in which it stays under 1 just above the plasmon, is looked for only where the plasmon lies under 5 eV.", "The absorption of a small sphere of it in water has no strong, clear peak between 0.5 and 5 eV, but rises to 80 μm² per μm³ by 5 eV. The sphere's plasmon needs ε₁ near −3.5 and a small ε₂.", "From 0.59 eV to 1.09 eV, ε₁ is negative for one polarisation and positive for another, and that is the widest of several such stretches. But to count as hyperbolic it has to be larger in size than ε₂ in both, and no such range is 0.05 eV wide. Within that stretch it comes nearest at 0.92 eV, where ε is 15 + 45i across c and −25 + 28i along c."]}, "run_times": {"this_property": ["r²SCAN single point with independent-particle optics (12 atoms, 384 k-points, 193 bands, k·p interpolation between the k-points): 2.6 min on 4 vCPUs (AMD EPYC)."]}}